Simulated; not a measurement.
{"formula": "ZnSnAs2", "space_group": "I-42d", "property": "Seebeck coefficient against doping and temperature", "of": {"carriers": "electrons"}, "method": {"name": "Boltzmann equation at a constant relaxation time, on HSE06's bands with spin–orbit coupling, as our own script fitted them to its levels and r²SCAN's", "program": "The DFT code and BoltzTraP2 26.3.1", "known_error": "In our tests on 16 doped crystals with gaps under 1 eV in r²SCAN, it missed 66 measured coefficients by 20 μV/K in the median, and nine in ten by under 70."}, "notes": ["BoltzTraP2 interpolated the bands from 142 k-points that symmetry leaves distinct, and misses further points near the edges by about 1 meV.", "Each mass is that of one parabolic band with as many electrons and the same conductivity or Seebeck coefficient. Those are of the electrons alone, and count the undoped crystal's own among them.", "The values without an axis are for grains of all orientations side by side.", "While one sign of carrier conducts, the coefficient depends on how the relaxation time changes with energy, and not on its length. The second set of values has scattering in proportion to the density of states, which in doped crystals missed measurements by more, nearly always falling short, and sometimes had the wrong sign.", "Doping only moves the Fermi level in the static crystal's bands, which is crude at 10²¹ per cm³. Phonon drag and polarons are left out, and whether the crystal can be so doped or so heated isn't calculated.", "The remaining notes are on the crystal's structure and ground state.", "The ground state's two gaps alone don't show whether spin–orbit coupling has inverted the bands."], "caution": "Some of these results are doubtful; see the notes after them.", "values": {"net_doping_per_cm3": [1e+18, 1e+19, 1e+20, 1e+21], "seebeck_coefficient_microvolt_per_K": {"300 K": [-132, -41, null, null], "600 K": [-216, -86, null, null], "900 K": [-286, -151, -149, null]}, "seebeck_coefficient_with_scattering_by_density_of_states_microvolt_per_K": {"300 K": [-82, -9, null, null], "600 K": [-150, -24, null, null], "900 K": [-203, -49, 48, null]}, "seebeck_coefficient_by_axis_microvolt_per_K": {"a": {"300 K": [-132, -41, null, null], "600 K": [-216, -86, null, null], "900 K": [-286, -152, -150, null]}, "c": {"300 K": [-132, -40, null, null], "600 K": [-216, -86, null, null], "900 K": [-285, -150, -145, null]}}, "conductivity_over_relaxation_time_1e18_per_ohm_m_s": {"300 K": [0.48, 3.3, null, null], "600 K": [0.42, 3.1, null, null], "900 K": [0.36, 2.7, 15, null]}, "conductivity_over_relaxation_time_by_axis_1e18_per_ohm_m_s": {"a": {"300 K": [0.48, 3.3, null, null], "600 K": [0.43, 3.2, null, null], "900 K": [0.37, 2.8, 15, null]}, "c": {"300 K": [0.46, 3.1, null, null], "600 K": [0.4, 3.0, null, null], "900 K": [0.34, 2.6, 14, null]}}, "undoped_seebeck_coefficient_microvolt_per_K": {"600 K": -430, "900 K": -276}, "undoped_seebeck_coefficient_with_scattering_by_density_of_states_microvolt_per_K": {"600 K": -572, "900 K": -371}, "undoped_seebeck_coefficient_by_axis_microvolt_per_K": {"a": {"600 K": -432, "900 K": -278}, "c": {"600 K": -425, "900 K": -272}}, "undoped_conductivity_over_relaxation_time_1e18_per_ohm_m_s": {"600 K": 0.003, "900 K": 0.054}, "undoped_conductivity_over_relaxation_time_by_axis_1e18_per_ohm_m_s": {"a": {"600 K": 0.0031, "900 K": 0.055}, "c": {"600 K": 0.0029, "900 K": 0.052}}, "undoped_carriers_of_each_sign_per_cm3": {"600 K": 6000000000000000.0, "900 K": 1.3e+17}, "fermi_level_above_the_conduction_band_bottom_eV": {"300 K": [0.06, 0.26, null, null], "600 K": [0.02, 0.24, null, null], "900 K": [-0.04, 0.2, 0.5, null]}, "conductivity_mass_in_electron_masses": {"300 K": [0.059, 0.086, null, null], "600 K": [0.067, 0.091, null, null], "900 K": [0.08, 0.1, 0.19, null]}, "seebeck_mass_in_electron_masses": {"300 K": [0.051, 0.064, null, null], "600 K": [0.055, 0.07, null, null], "900 K": [0.068, 0.096, 0.43, null]}, "highest_power_factor_over_relaxation_time_1e10_W_per_m_K2_s": {"300 K": 1.6, "600 K": 12, "900 K": 33}, "doping_at_that_power_factor_per_cm3": {"300 K": 4e+19, "600 K": 7e+19, "900 K": 1e+20}, "seebeck_coefficient_at_that_power_factor_microvolt_per_K": {"300 K": -41, "600 K": -103, "900 K": -149}, "with_a_coefficient_of_at_least_100_microvolt_per_K": {"highest_power_factor_over_relaxation_time_1e10_W_per_m_K2_s": {"300 K": 0.83}, "doping_at_that_power_factor_per_cm3": {"300 K": 1e+18}, "seebeck_coefficient_at_that_power_factor_microvolt_per_K": {"300 K": -134}}, "gap_of_these_bands_eV": 0.71}, "structure": {"cell": {"a": 5.84, "c": 11.715}, "sites": [["Zn", "4a", 0, 0, 0], ["Sn", "4b", 0, 0, 0.5], ["As", "8d", 0.2262, 0.25, 0.125]], "relaxed_in": "r²SCAN+rVV10", "starting_structure": "a measured one from the Crystallography Open Database"}, "ground_state": {"method": "r²SCAN+rVV10", "program": "dft", "energy_above_hull_meV_per_atom": 0, "magnetic_order": "none"}, "notes_on_the_results": {"notes": ["The bands are r²SCAN's, corrected by a fit to HSE06's own levels at 58 k-points. Near the edges the fit misses a point that is left out of it by about 8 meV, on average.", "The bands have a gap of 0.71 eV, against a gap of 0.29 eV in r²SCAN with spin–orbit coupling. HSE06 was made self-consistent on a thin k-mesh, which can widen a narrow gap by about 0.05 eV.", "Within 0.3 eV of their bottom, the conduction bands have minima at Γ (one valley).", "The undoped values hang on the gap, and the coefficient above all on the assumption that electrons and holes have the same relaxation time. At 600 K they hold only for a perfect crystal, since a real one's defects can outnumber so few carriers. At 300 K the gap is too wide for the sums to give them.", "A null Seebeck coefficient at one doping is where the Fermi level would lie over 0.5 eV beyond the gap, which wasn't calculated.", "The highest power factor is sought among the dopings of 10¹⁷ to 10²¹ per cm³ that give the coefficient the carriers' own sign, and leave the Fermi level within 0.5 eV of the gap. At 300, 600 and 900 K it is still rising at one of those limits. At 300 K its coefficient is under 100 μV/K in size, so the carriers' own conduction of heat would leave a poor thermoelectric.", "The remaining notes are on the crystal's structure and ground state.", "In r²SCAN+rVV10, a gap as narrow as this crystal's is often half the real one, or less."]}, "run_times": {"this_property": ["r²SCAN single point, 2 runs (8 atoms): 10 s (75 k-points) and 15 s (200 k-points) on 4 vCPUs (Intel Xeon).", "r²SCAN single point with band energies, 3 runs (8 atoms, 147 k-points): from 10 s (bands at 3 k-points) to 28 s (bands at 70 k-points) on 4 vCPUs (Intel Xeon), summing to 50 s.", "r²SCAN+SOC single point with band energies, 5 runs (8 atoms, 5×5×5 k-mesh): from 19 s (bands at 12 k-points) to 86 s (bands at 78 k-points) on 16 vCPUs, summing to 3.4 min.", "r²SCAN+SOC single point with band energies (8 atoms, 5×5×5 k-mesh, bands at 4 k-points): 56 s on 4 vCPUs (AMD EPYC).", "Gaussian-process model of a hybrid's correction to the bands, 4 runs: 1 to 2 s each on 4 vCPUs (AMD EPYC), summing to 6 s.", "HSE06+SOC single point with band energies, 3 runs (8 atoms, 16 k-points, light settings): from 8.3 min (bands at 16 k-points) to 14 min (bands at 21 k-points) on 16 vCPUs, summing to 31 min.", "BoltzTraP2, band interpolation and Boltzmann transport (8 atoms, 14 bands, 142 irreducible k-points): 8 s on 4 vCPUs (AMD EPYC).", "BoltzTraP2, band interpolation and search for valleys (8 atoms, 14 bands, 142 irreducible k-points): 8 s on 4 vCPUs (AMD EPYC).", "Together these used 9.3 vCPU-hours."]}}